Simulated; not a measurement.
{"formula": "FeGe2O4", "space_group": "Imma", "property": "orbital make-up of the electronic states", "method": {"name": "r²SCAN+U (U = 2.5 eV on Fe), with Löwdin's projections of the states", "program": "our DFT code", "known_error": "In our tests on eleven compounds of Cr to Ni, VASP's U, which acts on other orbitals than our DFT code's, gave the d states 1 to 9 points more of the valence edge, in one made the lowest empty state another band's, and moved the d states' centre up by up to 0.4 eV and the anion's p down by up to 0.6 in the five where those were compared, while another choice of orbitals often changes a share by 10 to 60% of itself."}, "notes": ["Our DFT code projects the states on free atoms' orbitals, made orthogonal by Löwdin's method, and our own script averages over energy, so counts and shares are approximate.", "A shell's centre is the mean energy of the middle 80% of its filled states, over all its element's atoms, and its marks are the means around their 10% and 90% points. Its count includes its share of the bonds, so a formally empty shell has one too.", "What a shell has below the lowest energy that is counted, as in the 2s bands of N, O and F, is left out, so its count can be short.", "Energies are from the valence-band top, and states are counted down to −12 eV, or −17 for Ge 4s. A shell may have gaps between its marks, so its centre is a mean and needn't be a level. Weight in a distant band can pull a mark far out, and the centre too.", "The U lowers the filled states of the shell that it acts on and raises the empty ones, so these figures depend on its size.", "The shares of the highest filled and the lowest empty state are means over any states that are degenerate with them. Those within 0.3 eV can differ, since a flatter band nearby can outweigh that state.", "The rest of the states lies in shells that aren't named, such as most elements' outer s, or in no orbital, as between the atoms. Most metals' empty p shells aren't projected on, so their neighbours' counts and shares take in part of that weight.", "The remaining notes are on the crystal's structure and ground state.", "In our tests on oxides, the gap in r²SCAN with a U missed measured ones by 0.5 eV on average, and was about as often too wide as too narrow.", "r²SCAN+U can choose the wrong magnetic order, or give one to a crystal that really has none.", "With a U, an order of the d orbitals can distort a crystal far more than it really does."], "caution": "The crystal's structure or ground state is in some doubt; see the notes after the results.", "structure": {"cell": {"a": 5.988, "b": 5.997, "c": 9.229}, "sites": [["Fe", "4e", 0, 0.25, 0.6431], ["Ge", "4a", 0, 0, 0], ["Ge", "4c", 0.25, 0.25, 0.25], ["O", "8h", 0, 0.0131, 0.7996], ["O", "8i", 0.2192, 0.25, 0.0003]], "relaxed_in": "r²SCAN+U (U = 2.5 eV on Fe)", "starting_structure": "a calculated one from the Open Quantum Materials Database"}, "values": {"filled_shells": {"Fe 3d": {"electrons_per_atom": 6.2, "centre_eV": -4.76, "lower_mark_eV": -7.1, "upper_mark_eV": -1.8}, "Ge 4s": {"electrons_per_atom": 1.2, "centre_eV": -6.84, "lower_mark_eV": -10.3, "upper_mark_eV": -0.3}, "Ge 4p": {"electrons_per_atom": 1.0, "centre_eV": -6.32, "lower_mark_eV": -8.1, "upper_mark_eV": -4.1}, "O 2p": {"electrons_per_atom": 5.0, "centre_eV": -5.22, "lower_mark_eV": -8.6, "upper_mark_eV": -2.6}}, "shares_within_0.3_eV_of_the_valence_band_top_percent": {"O 2p": 56, "Ge 4s": 37, "Fe 3d": 4, "Ge 4p": 1, "the rest": 3}, "shares_within_0.3_eV_of_the_conduction_band_bottom_percent": {"Fe 3d": 27, "Ge 4s": 19, "O 2p": 15, "Ge 4p": 11, "the rest": 28}, "shares_of_the_highest_filled_state_percent": {"O 2p": 54, "Ge 4s": 40, "Fe 3d": 5, "the rest": 1}, "shares_of_the_lowest_empty_state_percent": {"Ge 4s": 28, "Fe 3d": 20, "O 2p": 19, "Ge 4p": 2, "the rest": 32}}, "ground_state": {"method": "r²SCAN+U", "program": "our DFT code", "energy_above_hull_meV_per_atom": 397, "magnetic_order": "antiferromagnetic"}, "notes_on_the_results": {"notes": ["The remaining notes are on the crystal's structure and ground state.", "The crystal's relaxation began in space group I4_1/amd with 14 atoms in the primitive cell, and didn't keep that symmetry.", "Against the structure on which the magnetic orders were first compared, the lowest one's relaxation shifts atoms by up to 0.26 Å.", "The electrons with a U may settle in several states, and this is the lowest that a search found in this cell."]}, "run_times": {"this_property": ["Our DFT code, r²SCAN+U single point with density of states (28 atoms, 100 k-points, 600-point k-mesh for the density of states, spin-polarised): 3.9 min on 16 vCPUs (AMD EPYC)."]}}